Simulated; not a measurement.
{"formula": "K2ZrSi3O9", "space_group": "P6_3/m", "property": "point defect", "of": {"defect": "K on Zr's site"}, "method": {"name": "r²SCAN supercell at one k-point, searched from several starting structures in PBEsol, corrected for its size, and set against HSE06's band edges", "program": "VASP 6.6.1, with our DFT code for the band edges and the permittivity, and pydefect 0.10.1 for the correction"}, "notes": ["Charges from +1 to −3 were calculated, in a supercell of 90 atoms whose images lie 10.2 Å apart. There, at one mean-value k-point, away from Γ, VASP relaxed 19 defect structures with PBEsol, and then, with r²SCAN, the best at each charge that the defect held. A relaxation stops, often at its first step in the second functional, once it is predicted to gain under 4 meV more in the first or 8 meV in the second, and that gain is counted. One that runs out of steps may have up to 50 meV left. The size correction (after Kumagai and Oba) uses a static permittivity of 8.8 to 9.4 by axis.", "Only the nearest neighbours are listed, so longer bonds may be left out.", "The remaining notes are on the crystal's structure and ground state.", "The gap in r²SCAN is typically 20 to 30% too narrow, by our tests."], "caution": "Some of these results are doubtful; see the notes after them.", "structure": {"cell": {"a": 6.927, "c": 10.242}, "sites": [["K", "4f", "1/3", "2/3", 0.0547], ["Zr", "2b", 0, 0, 0], ["Si", "6h", 0.3859, 0.1241, 0.25], ["O", "6h", 0.4841, 0.3949, 0.25], ["O", "12i", 0.0161, 0.7611, 0.6167]], "relaxed_in": "r²SCAN", "starting_structure": "a measured one from the Crystallography Open Database"}, "values": {"stable_charges": null, "transition_levels": null, "formation_energy_with_fermi_level_at_valence_band_top_eV": null, "formation_energy_with_fermi_level_in_mid_gap_eV": null}, "ground_state": {"method": "r²SCAN", "program": "our DFT code", "energy_above_hull_meV_per_atom": 0, "magnetic_order": "none"}, "notes_on_the_results": {"notes": ["The band edges are HSE06's, by our DFT code, 6.7 eV apart. Aligned by the mean electrostatic potential, HSE06's valence-band top lies 0.81 eV below r²SCAN's, and its conduction-band bottom 0.24 eV above r²SCAN's, whose gap is 5.63 eV with the supercell's settings. Unless it is said below, a deep level stays put while those edges move, so its depth changes by that edge's shift.", "The defect's levels aren't settled, since at a charge of +1 a run didn't finish or didn't settle, and at a charge of −1 the whole cell rearranged. Started from the same rearrangement, the perfect supercell gains nothing that matters in PBEsol, so the rearrangement is the defect's own, and reaches too far for this cell.", "The study goes on without counting those runs of the defect, so none of the numbers below is settled. That leaves no calculated state at a charge of +1, though one there may be stable. It may lie far lower, so any formation energy below may be far too high, and any charge beyond those that were calculated is a guess. As the Fermi level rises through the gap, the defect's charge goes from 0 to −1, then −2, then −3. (0/−1) isn't settled: at a charge of 0, a further hole may well be held like the one before it, but this method can't show by how much. (−1/−2) isn't settled: at a charge of −1, a state that holds its hole may be missing. (−2/−3) lies 3.14 eV above the valence-band top and 3.54 eV below the conduction-band bottom: its hole traps itself on a single O (one with 3 K and 1 Si neighbours). That comes from the closed shell's own orbital, counted from the band edge, which avoids the self-interaction that spreads such a carrier. This level moves with that edge, so HSE06's shift is no part of its depth. It isn't known whether the defect can turn positive.", "At a charge of −3, it has 6 O at 2.64 Å, where Zr had 6 O at 2.09 Å. At a charge of −2 the defect has the trapped hole. 80% of its orbital is on one O, with 10% on another O nearby. The first O's bond to Si, of 1.56 Å, lengthens by 0.09 Å, and its 3 bonds to K, of 2.56 to 2.75 Å, lengthen by between 0.04 and 0.19 Å. Farther out, one O at 2.64 Å moves most, by 0.36 Å.", "Formation energy, not settled: 3.68 eV with the Fermi level in mid-gap (10.06 eV or less at the valence-band top and −6.34 eV at the conduction-band bottom), under the conditions of growth that favour the defect most, with chemical potentials, counted from the elements at 0 K, of −2.46 eV for K and −9.82 eV for Zr, in equilibrium with O₂ gas at 1000 K and 1 bar and solid K₂Si₂O₅ from the Materials Project. Under the conditions that favour it least, it costs 6.49 eV more. Where the energy is below zero, the defect would form until it had moved the Fermi level.", "At a charge of −2 the defect can capture an electron from the conduction-band bottom, which frees 3.54 eV. Its luminescence isn't settled, since its levels aren't, so these numbers are only for information. The atoms then move, by 3.4 amu^½ Å in mass-weighted distance, and give 1.37 eV to phonons, so the emission peaks at 2.17 eV. Of that relaxation, 0.40 eV is the correction for the cell's size, mostly for the ions' polarisation beyond it. The motion and its forces are only those within the cell. By the forces that set off that motion, the phonons' mean energy is 83 meV, and so the Huang–Rhys factor is 16. That makes the band 0.79 eV wide at half its height in the cold, and 0.83 eV at 300 K. The two states' parabolas cross 0.86 eV up, which is the classical barrier to capture without light. Any error in HSE06's gap passes into these energies.", "At a charge of −1 at least one starting structure didn't settle, or rearranged the whole cell, and is left out.", "These further numbers aren't settled. States at a charge of 0 and −1 aren't counted, since this method can't put a further, loosely held hole on the same footing as the trapped first one. A state at a charge of −1 isn't counted, since the whole cell rearranged. If they are counted, then by r²SCAN's own states, at 0, −1, −2 and −3, without the trapped one, (0/−1) lies 1.45 eV above the valence-band top, (−1/−2) lies 1.93 eV above the valence-band top and the uncounted state at a charge of −1 misses being stable by 0.37 eV."], "on_the_method": {"known_error": "This sort of defect wasn't checked systematically, but donors' levels deeper than 0.1 eV were 0.4 eV from measured ones on average, and anion vacancies' 0.6 eV; formation energies were 0.5 eV off for Schottky and Frenkel pairs, nearly all in halides, and a like calculation of neutral oxygen vacancies was 0.8 eV off."}}, "run_times": {"this_property": ["Our DFT code, r²SCAN single point (30 atoms, 48 k-points): 14 s on 4 vCPUs (Intel Xeon 6975P-C).", "Our DFT code, HSE06 single point with band energies (30 atoms, 18 k-points, bands at 1 k-point): 97 s on 16 vCPUs (Intel Xeon).", "Our DFT code, r²SCAN single point with band energies (30 atoms, 75 k-points, bands at 4 k-points): 9 s on 16 vCPUs (Intel Xeon).", "Our DFT code, r²SCAN DFPT Γ-point phonons, permittivity and Born charges with their ground state (30 atoms, 48 k-points, further k-points of its own for the field's response): 2.6 min on 16 vCPUs (Intel Xeon).", "pydefect, finite-size charge corrections, 23 runs: 2 to 4 s each on 4 vCPUs, summing to 60 s.", "Its runs, timed or not, include those on the perfect crystal, and any on an element, but not those behind its hull of competing phases."]}}